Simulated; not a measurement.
{"material": "In(101) on HfSiO₄(100) (zircon structure)", "family": "metal films on oxides and halides", "design": {"metal": "In(101)", "substrate": "HfSiO4(100)"}, "interface": "In(101) on HfSiO₄(100) (zircon structure)", "metal_structure": "body-centred tetragonal", "model": "A clean film on a clean face, at 0 K. It is strained to a common cell with at least six of its atoms to a layer, and never to a smaller one or a multiple of that, even where the two lattices match, so it usually meets the face at many different sites. The work of adhesion is the work to part them, or twice the metal's surface energy if that is less. The contact angle follows from it by the Young–Dupré equation.", "method": "r²SCAN+rVV10 with PAW at 450 eV, in the DFT code. The learned potential PET-MAD searched for the face's reconstruction and the film's placing, and DFT relaxed the lowest that it found, with the ceramic's lower half held and the film's outer layers rigid. There is no dipole correction. Each material's crystal and surface energy, and an insulator's band edges, were calculated once beforehand, and aren't among this design's timed runs.", "check_against_measurements": {"summary": "The work of adhesion was compared with published wetting, mostly read at second hand (Harding 1970, Ogino 1973, Li 1992, Gladkikh 2015, and others). Nearly all is of liquid drops, whose works were divided by 0.78, the median ratio of the liquids' measured tensions to the calculated surface energies. On 46 pairs, changes were 0.73 J/m² off, against 0.84 for predicting none, but changes of substrate alone were no better than predicting none, and Fe, Co and Ni on silica came out about 1 J/m² too low. So the least change is supported only for a change of metal. A single contact angle, fitted to all pairs, does better, at 0.60. Pairs that reacted in the laboratory were left out, though some are allowed here, such as Ti on MgO. The angle was not scored, and the height and the barrier are unchecked. Three pairs that were found later, on Y₂O₃ and BaTiO₃, were missed by 0.4 to 0.6 J/m², and leave those figures nearly as they are. Only 16 of the listed crystals were compared, so the rest are unchecked, as are films of Sb, Bi and compounds.", "properties": {"work of adhesion": {"bar": "missed, with an error in a change of 0.73 J/m² where at most 0.45 was allowed, and 73% of signs right where 80% were needed", "least_change_taken_as_resolved": "0.8 J/m²"}}, "failed": {"a work of adhesion's change between two substrates": "an error in a change of 0.68 J/m², against a bar of 0.45 and 0.60 for predicting no change"}}, "caution": "Some of these results are doubtful; see the notes after them.", "work_of_adhesion_J_per_m2": 0.56, "work_to_part_J_per_m2": 0.56, "work_to_part_before_sides_relax_J_per_m2": 0.77, "work_to_part_by_PET_MAD_J_per_m2": 0.29, "given_back_as_sides_relax_J_per_m2": {"film": 0.09, "ceramic": 0.12}, "contact_angle_degrees": 85, "metal_surface_energy_J_per_m2": 0.52, "ceramic_surface_energy_mean_of_both_faces_J_per_m2": 1.37, "first_layer_above_highest_ceramic_atom_angstrom": 2.31, "first_layer_to_nearest_ceramic_atom": {"In–O": {"least_angstrom": 2.35, "mean_angstrom": 3.02, "film_atoms": 13, "film_atoms_near_the_least": 6, "near_means_within_angstrom": 0.35}, "In–Hf": {"least_angstrom": 3.55, "mean_angstrom": 3.92, "film_atoms": 13, "film_atoms_near_the_least": 4, "near_means_within_angstrom": 0.35}, "In–Si": {"least_angstrom": 3.62, "mean_angstrom": 3.85, "film_atoms": 13, "film_atoms_near_the_least": 9, "near_means_within_angstrom": 0.35}}, "in_the_top_angstrom_of_a_cell_of_the_bare_face": "2 O", "area_angstrom2": 117.5, "film_principal_strains": [-0.0082, -0.0407], "angle_as_laid_between_film_shortest_in_plane_bond_and_face_shortest_repeat_degrees": 54.0, "k_mesh": [3, 2, 1], "electron_barrier_with_HSE06_edges_eV": 2.23, "ceramic_HSE06_gap_on_its_mesh_eV": 7.3, "barrier_range_over_the_middle_atoms_eV": 0.41, "barrier_definition": "The bulk's HSE06 conduction edge, lined up on the electrostatic potential at the slab's middle atoms, less the slab's r²SCAN+rVV10 Fermi level. The range is the span of those atoms' line-ups. That span is between single sites of a thin, relaxed slab, and isn't the mean's error. In 173 test designs the innermost atoms alone moved the mean by at most about 0.25 eV.", "bulk_HSE06_and_r2SCAN_edges_seconds_on_16_CPUs": 36, "structure_relaxed_by_PET_MAD": {"cell_angstrom": [[5.964, 6.567, 0.0], [-11.928, 6.567, 0.0], [0.0, 0.0, 30.761]], "elements": ["O", "O", "O", "O", "O", "O", "Hf", "Hf", "Hf", "Si", "Si", "Si", "O", "O", "O", "O", "O", "O", "Hf", "Hf", "Hf", "Si", "Si", "Si", "O", "O", "O", "O", "O", "O", "O", "O", "O", "O", "O", "O", "O", "O", "O", "O", "O", "O", "Hf", "Hf", "Hf", "Si", "Si", "Si", "O", "O", "O", "O", "O", "O", "Hf", "Hf", "Hf", "Si", "Si", "Si", "O", "O", "O", "O", "O", "O", "O", "O", "O", "O", "O", "O", "O", "O", "O", "O", "O", "O", "Hf", "Hf", "Hf", "O", "O", "O", "Si", "Si", "Si", "O", "O", "O", "Hf", "Hf", "Hf", "Si", "Si", "Si", "O", "O", "O", "O", "O", "O", "O", "O", "O", "O", "O", "O", "In", "In", "In", "In", "In", "In", "In", "In", "In", "In", "In", "In", "In", "In", "In", "In", "In", "In", "In", "In", "In", "In", "In", "In", "In", "In", "In", "In", "In", "In", "In", "In", "In", "In", "In", "In", "In", "In", "In", "In", "In", "In", "In", "In", "In", "In", "In", "In", "In", "In", "In", "In"], "positions_angstrom": [[-3.484, 8.208, 5.5], [-9.448, 8.208, 5.5], [2.48, 8.208, 5.5], [-8.445, 4.925, 5.5], [3.483, 4.925, 5.5], [-2.481, 4.925, 5.5], [-6.773, 4.925, 6.723], [-6.773, 11.491, 6.723], [-0.808, 4.925, 6.723], [-2.275, 8.208, 6.557], [-8.239, 8.208, 6.557], [-2.275, 1.642, 6.557], [-1.126, 9.391, 6.553], [-7.09, 9.391, 6.553], [-1.126, 2.825, 6.553], [-1.126, 7.025, 6.553], [-7.09, 7.025, 6.553], [4.838, 7.025, 6.553], [-5.156, 8.208, 6.723], [0.808, 1.642, 6.723], [0.808, 8.208, 6.723], [-3.69, 11.491, 6.557], [2.274, 4.925, 6.557], [-3.69, 4.925, 6.557], [-10.803, 6.108, 6.553], [1.126, 6.108, 6.553], [-4.838, 6.108, 6.553], [-4.839, 10.308, 6.553], [1.126, 3.742, 6.553], [-4.839, 3.742, 6.553], [-3.259, 8.208, 7.901], [-9.224, 8.208, 7.901], [2.705, 8.208, 7.901], [-8.669, 4.925, 7.901], [3.259, 4.925, 7.901], [-2.705, 4.925, 7.901], [-6.311, 4.925, 8.747], [-6.311, 11.492, 8.747], [-0.346, 4.925, 8.747], [-5.618, 8.208, 8.747], [0.346, 1.642, 8.747], [0.346, 8.208, 8.747], [-3.728, 8.208, 9.956], [-9.692, 8.208, 9.956], [2.237, 8.208, 9.956], [-5.218, 11.492, 9.956], [0.746, 4.925, 9.956], [-5.218, 4.925, 9.956], [-10.108, 6.139, 9.956], [1.82, 6.139, 9.956], [-4.144, 6.139, 9.956], [-4.144, 10.277, 9.956], [1.82, 3.711, 9.956], [-4.144, 3.711, 9.956], [-8.201, 4.925, 9.956], [3.728, 4.925, 9.956], [-2.236, 4.925, 9.956], [-0.745, 8.208, 9.956], [-6.71, 8.208, 9.956], [-0.745, 1.642, 9.956], [-1.82, 9.423, 9.956], [-7.784, 9.423, 9.956], [-1.82, 2.856, 9.956], [-1.82, 6.994, 9.956], [-7.784, 6.994, 9.956], [4.144, 6.994, 9.956], [-6.284, 4.931, 11.197], [-6.285, 11.494, 11.2], [-0.324, 4.933, 11.196], [-5.642, 8.209, 11.197], [0.322, 1.638, 11.197], [0.323, 8.208, 11.198], [-3.289, 8.194, 12.061], [-9.253, 8.209, 12.056], [2.673, 8.197, 12.06], [-8.637, 4.938, 12.057], [3.295, 4.944, 12.069], [-2.677, 4.934, 12.062], [-6.728, 4.931, 13.197], [-6.732, 11.491, 13.212], [-0.768, 4.927, 13.202], [-1.141, 9.411, 13.323], [-7.106, 9.405, 13.35], [-1.141, 2.84, 13.337], [-2.26, 8.211, 13.338], [-8.228, 8.207, 13.335], [-2.266, 1.645, 13.339], [-1.129, 7.022, 13.379], [-7.099, 7.017, 13.352], [4.826, 7.017, 13.374], [-5.195, 8.214, 13.201], [0.767, 1.643, 13.198], [0.772, 8.217, 13.205], [-3.695, 11.495, 13.338], [2.264, 4.927, 13.343], [-3.696, 4.932, 13.348], [-10.788, 6.12, 13.363], [1.139, 6.122, 13.372], [-4.823, 6.126, 13.373], [-4.818, 10.298, 13.335], [1.141, 3.731, 13.328], [-4.825, 3.74, 13.361], [-3.42, 8.228, 14.468], [-9.394, 8.197, 14.459], [2.544, 8.237, 14.471], [-8.49, 4.926, 14.462], [3.412, 4.903, 14.485], [-2.527, 4.94, 14.468], [-5.813, 16.56, 16.685], [-6.71, 13.693, 16.904], [-2.772, 17.62, 16.768], [-8.376, 18.311, 16.821], [-9.254, 15.297, 16.787], [-11.332, 12.919, 17.06], [-11.415, 18.532, 16.943], [-12.398, 15.691, 16.756], [-12.492, 21.335, 16.818], [-14.532, 18.036, 16.805], [-15.316, 14.729, 16.787], [-3.57, 14.426, 16.76], [-17.469, 17.56, 16.748], [-6.773, 13.995, 19.894], [-8.185, 10.981, 19.851], [-3.564, 14.486, 19.87], [-8.612, 16.546, 19.816], [-9.957, 13.523, 19.816], [-5.432, 16.98, 19.721], [-11.82, 16.048, 19.744], [-13.177, 13.003, 19.767], [-13.659, 18.56, 19.815], [-15.027, 15.506, 19.841], [-10.446, 19.065, 19.833], [-16.895, 18.016, 19.714], [-12.291, 21.6, 19.806], [-5.268, 15.142, 22.561], [-6.645, 12.112, 22.561], [-2.057, 15.648, 22.561], [-7.103, 17.668, 22.561], [-8.48, 14.637, 22.561], [-9.856, 11.606, 22.561], [-10.315, 17.163, 22.561], [-11.691, 14.132, 22.561], [-12.15, 19.688, 22.561], [-13.526, 16.658, 22.561], [-14.903, 13.627, 22.561], [-15.361, 19.183, 22.561], [-16.738, 16.153, 22.561], [-7.099, 15.701, 25.26], [-8.475, 12.671, 25.26], [-3.888, 16.206, 25.26], [-8.934, 18.227, 25.26], [-10.31, 15.196, 25.26], [-11.687, 12.166, 25.26], [-12.146, 17.722, 25.26], [-13.522, 14.691, 25.26], [-13.981, 20.248, 25.26], [-15.357, 17.217, 25.26], [-10.769, 20.753, 25.26], [-5.264, 13.176, 25.26], [-18.568, 16.712, 25.26]]}, "structure_relaxed_by_DFT": {"cell_angstrom": [[5.964, 6.567, 0.0], [-11.928, 6.567, 0.0], [0.0, 0.0, 30.761]], "elements": ["O", "O", "O", "O", "O", "O", "Hf", "Hf", "Hf", "Si", "Si", "Si", "O", "O", "O", "O", "O", "O", "Hf", "Hf", "Hf", "Si", "Si", "Si", "O", "O", "O", "O", "O", "O", "O", "O", "O", "O", "O", "O", "O", "O", "O", "O", "O", "O", "Hf", "Hf", "Hf", "Si", "Si", "Si", "O", "O", "O", "O", "O", "O", "Hf", "Hf", "Hf", "Si", "Si", "Si", "O", "O", "O", "O", "O", "O", "O", "O", "O", "O", "O", "O", "O", "O", "O", "O", "O", "O", "Hf", "Hf", "Hf", "O", "O", "O", "Si", "Si", "Si", "O", "O", "O", "Hf", "Hf", "Hf", "Si", "Si", "Si", "O", "O", "O", "O", "O", "O", "O", "O", "O", "O", "O", "O", "In", "In", "In", "In", "In", "In", "In", "In", "In", "In", "In", "In", "In", "In", "In", "In", "In", "In", "In", "In", "In", "In", "In", "In", "In", "In", "In", "In", "In", "In", "In", "In", "In", "In", "In", "In", "In", "In", "In", "In", "In", "In", "In", "In", "In", "In", "In", "In", "In", "In", "In", "In"], "positions_angstrom": [[-3.484, 8.208, 5.5], [-9.448, 8.208, 5.5], [2.48, 8.208, 5.5], [-8.445, 4.925, 5.5], [3.483, 4.925, 5.5], [-2.481, 4.925, 5.5], [-6.773, 4.925, 6.723], [-6.773, 11.491, 6.723], [-0.808, 4.925, 6.723], [-2.275, 8.208, 6.557], [-8.239, 8.208, 6.557], [-2.275, 1.642, 6.557], [-1.126, 9.391, 6.553], [-7.09, 9.391, 6.553], [-1.126, 2.825, 6.553], [-1.126, 7.025, 6.553], [-7.09, 7.025, 6.553], [4.838, 7.025, 6.553], [-5.156, 8.208, 6.723], [0.808, 1.642, 6.723], [0.808, 8.208, 6.723], [-3.69, 11.491, 6.557], [2.274, 4.925, 6.557], [-3.69, 4.925, 6.557], [-10.803, 6.108, 6.553], [1.126, 6.108, 6.553], [-4.838, 6.108, 6.553], [-4.839, 10.308, 6.553], [1.126, 3.742, 6.553], [-4.839, 3.742, 6.553], [-3.259, 8.208, 7.901], [-9.224, 8.208, 7.901], [2.705, 8.208, 7.901], [-8.669, 4.925, 7.901], [3.259, 4.925, 7.901], [-2.705, 4.925, 7.901], [-6.311, 4.925, 8.747], [-6.311, 11.492, 8.747], [-0.346, 4.925, 8.747], [-5.618, 8.208, 8.747], [0.346, 1.642, 8.747], [0.346, 8.208, 8.747], [-3.728, 8.208, 9.956], [-9.692, 8.208, 9.956], [2.237, 8.208, 9.956], [-5.218, 11.492, 9.956], [0.746, 4.925, 9.956], [-5.218, 4.925, 9.956], [-10.108, 6.139, 9.956], [1.82, 6.139, 9.956], [-4.144, 6.139, 9.956], [-4.144, 10.277, 9.956], [1.82, 3.711, 9.956], [-4.144, 3.711, 9.956], [-8.201, 4.925, 9.956], [3.728, 4.925, 9.956], [-2.236, 4.925, 9.956], [-0.745, 8.208, 9.956], [-6.71, 8.208, 9.956], [-0.745, 1.642, 9.956], [-1.82, 9.423, 9.956], [-7.784, 9.423, 9.956], [-1.82, 2.856, 9.956], [-1.82, 6.994, 9.956], [-7.784, 6.994, 9.956], [4.144, 6.994, 9.956], [-6.3, 4.934, 11.167], [-6.297, 11.494, 11.174], [-0.337, 4.937, 11.17], [-5.626, 8.205, 11.17], [0.338, 1.63, 11.167], [0.338, 8.204, 11.172], [-3.293, 8.178, 12.01], [-9.251, 8.203, 12.0], [2.671, 8.177, 12.017], [-8.636, 4.94, 12.005], [3.302, 4.968, 12.019], [-2.678, 4.943, 12.015], [-6.725, 4.925, 13.193], [-6.724, 11.491, 13.227], [-0.765, 4.922, 13.217], [-1.153, 9.418, 13.208], [-7.107, 9.408, 13.255], [-1.145, 2.843, 13.214], [-2.251, 8.209, 13.277], [-8.218, 8.206, 13.275], [-2.255, 1.646, 13.288], [-1.13, 7.017, 13.312], [-7.104, 7.01, 13.265], [4.83, 7.016, 13.334], [-5.194, 8.213, 13.216], [0.771, 1.65, 13.204], [0.776, 8.217, 13.23], [-3.694, 11.498, 13.288], [2.267, 4.928, 13.291], [-3.697, 4.934, 13.303], [-10.779, 6.125, 13.291], [1.145, 6.122, 13.346], [-4.824, 6.125, 13.325], [-4.802, 10.293, 13.259], [1.164, 3.724, 13.204], [-4.817, 3.737, 13.271], [-3.401, 8.23, 14.413], [-9.381, 8.2, 14.397], [2.57, 8.257, 14.43], [-8.485, 4.933, 14.407], [3.414, 4.884, 14.43], [-2.534, 4.933, 14.423], [-5.822, 16.576, 16.386], [-6.492, 13.63, 16.819], [-2.743, 17.665, 16.768], [-8.34, 18.368, 16.843], [-9.064, 15.247, 16.792], [-11.258, 12.923, 17.072], [-11.368, 18.495, 16.952], [-12.246, 15.701, 16.483], [-12.402, 21.247, 16.644], [-14.518, 18.079, 16.799], [-15.184, 14.854, 16.754], [-3.458, 14.53, 16.748], [-17.442, 17.445, 16.607], [-6.737, 14.013, 19.795], [-8.194, 10.955, 19.834], [-3.507, 14.481, 19.84], [-8.609, 16.558, 19.801], [-9.892, 13.526, 19.811], [-5.443, 16.914, 19.46], [-11.796, 16.012, 19.489], [-13.121, 13.003, 19.73], [-13.643, 18.526, 19.775], [-15.006, 15.508, 19.818], [-10.449, 19.076, 19.795], [-16.921, 18.017, 19.582], [-12.251, 21.628, 19.604], [-5.331, 15.14, 22.428], [-6.707, 12.11, 22.428], [-2.119, 15.646, 22.428], [-7.166, 17.666, 22.428], [-8.542, 14.635, 22.428], [-9.919, 11.605, 22.428], [-10.377, 17.161, 22.428], [-11.754, 14.13, 22.428], [-12.212, 19.686, 22.428], [-13.589, 16.656, 22.428], [-14.965, 13.625, 22.428], [-15.424, 19.181, 22.428], [-16.8, 16.151, 22.428], [-7.162, 15.7, 25.127], [-8.538, 12.669, 25.127], [-3.95, 16.205, 25.127], [-8.997, 18.225, 25.127], [-10.373, 15.194, 25.127], [-11.749, 12.164, 25.127], [-12.208, 17.72, 25.127], [-13.584, 14.689, 25.127], [-14.043, 20.246, 25.127], [-15.42, 17.215, 25.127], [-10.832, 20.751, 25.127], [-5.326, 13.174, 25.127], [-18.631, 16.71, 25.127]]}, "notes_on_the_results": {"warnings": ["The first layer's atoms have moved sideways against one another by 0.6 Å in rms, so that layer has turned or rearranged under the rest of the film, and the results are for that structure. In PET-MAD this placing takes 0.29 J/m² to part, against a median of 0.28 for all 16."]}, "run_times": ["search of a film's placings with PET-MAD (160 atoms): 210 s on 16 vCPUs (AMD EPYC).", "r²SCAN+rVV10 relaxation of a slab, 5 runs (52 to 160 atoms): 65 to 1,310 s each on 16 vCPUs (AMD EPYC, Intel Xeon).", "r²SCAN+rVV10 levels of a slab (160 atoms): 100 s on 16 vCPUs (Intel Xeon)."]}